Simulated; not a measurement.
{"formula": "BaNi2(PO4)2", "space_group": "R-3", "property": "band gap", "method": {"name": "HSE06, without phonons or spin–orbit coupling", "program": "dft", "known_error": "In our tests on 44 magnetic insulators of 3d metals, HSE06 missed the measured gap, mostly an edge of absorption, by 0.7 eV on average, and was usually too wide."}, "notes": ["HSE06's band edges were sought on its k-mesh, at points where the ground state's bands lie at or near their edges, and where its own levels pointed to a narrower gap. So a place that symmetry doesn't fix is usually taken from those bands, and is only rough.", "Excitations within a partly filled d shell can absorb light far below this gap.", "Coordinates of k are in the reciprocal axes of the conventional cell.", "The remaining notes are on the crystal's structure and ground state.", "r²SCAN+U can choose the wrong magnetic order, or give one to a crystal that really has none."], "values": {"band_gap_eV": 5.6, "gap_type": "direct", "valence_top_at": "near k = (0.65, −0.33, 0.28)", "conduction_bottom_at": "near k = (0.65, −0.33, 0.28)", "least_direct_gap_eV": 5.6, "sizes_of_the_largest_moments_within_atomic_spheres_μB": {"Ni": 1.74}}, "measured": ["Measured: ordered moment 2 μB (for Ni, 4.2 K, neutron diffraction)."], "structure": {"cell": {"a": 4.808, "c": 23.379}, "sites": [["Ba", "3a", 0, 0, 0], ["Ni", "6c", 0, 0, 0.1688], ["P", "6c", 0, 0, 0.4268], ["O", "6c", 0, 0, 0.362], ["O", "18f", 0.0088, 0.3111, 0.5517]], "relaxed_in": "r²SCAN+U (U = 2.4 eV on Ni)", "starting_structure": "a measured one from the Crystallography Open Database"}, "ground_state": {"method": "r²SCAN+U", "program": "dft", "energy_above_hull_meV_per_atom": 0, "band_gap_eV": 4.33, "magnetic_order": "antiferromagnetic"}, "run_times": {"this_property": ["HSE06 single point with band energies (13 atoms, 32 k-points, bands at 2 k-points, spin-polarised): 44 s on 16 vCPUs (AMD EPYC)."]}}